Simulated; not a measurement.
{"formula": "Zr12ZnAl3", "space_group": "P4/mmm", "property": "orbital make-up of the electronic states", "method": {"name": "r²SCAN, with Löwdin's projections of the states", "program": "our DFT code", "known_error": "In our tests on 61 crystals, our DFT code and VASP agreed within 0.05 eV on a centre and 1 point on a share nine times in ten, but another choice of orbitals often changes a share by 10 to 60% of itself, and typically moves a centre by 0.1 eV, or by 0.3 for an early metal's d and 0.7 for a metal's p."}, "notes": ["Our DFT code projects the states on free atoms' orbitals, made orthogonal by Löwdin's method, and our own script averages over energy, so counts and shares are approximate.", "A shell's centre is the mean energy of the middle 80% of its filled states, over all its element's atoms, and its marks are the means around their 10% and 90% points. Its count includes its share of the bonds, so a formally empty shell has one too.", "In our tests against measurement (in arXiv:1505.05245 and arXiv:2007.11150), r²SCAN put the d states of Zn and Cd 1.6 to 3.2 eV too high.", "Energies are from the Fermi level, and states are counted down to −17 eV. A shell may have gaps between its marks, so its centre is a mean and needn't be a level. Weight in a distant band can pull a mark far out, and the centre too.", "Densities of states are of both spins, and are converged to about 5%, except beside narrow peaks and in dips. Those at the Fermi level are averaged over about 0.1 eV, so beside a steep edge they take in its tail.", "The rest of the states lies in shells that aren't named, such as most elements' outer s, or in no orbital, as between the atoms. Most metals' empty p shells aren't projected on, so their neighbours' counts and shares take in part of that weight."], "values": {"filled_shells": {"Zr 4d": {"electrons_per_atom": 3.2, "centre_eV": -1.47, "lower_mark_eV": -3.5, "upper_mark_eV": -0.3}, "Zn 3d": {"electrons_per_atom": 9.9, "centre_eV": -6.78, "lower_mark_eV": -6.8, "upper_mark_eV": -6.7}, "Al 3p": {"electrons_per_atom": 2.4, "centre_eV": -2.23, "lower_mark_eV": -3.7, "upper_mark_eV": -0.9}}, "states_at_the_fermi_level_per_eV_per_atom": 0.8, "mean_states_per_eV_per_atom_in_ranges_from_the_fermi_level": {"−1.5 to 0 eV": 0.99, "−0.3 to 0 eV": 0.78, "0 to 0.3 eV": 0.62, "0 to 1.5 eV": 0.89}, "shares_at_the_fermi_level_percent": {"Zr 4d": 85, "Al 3p": 4, "the rest": 11}, "states_at_the_fermi_level_per_eV_per_atom_of_its_element": {"Zr 4d": 0.91, "Zn 3d": 0.014, "Al 3p": 0.19}}, "structure": {"cell": {"a": 4.37, "c": 17.457}, "sites": [["Zr", "1a", 0, 0, 0], ["Zr", "1b", 0, 0, 0.5], ["Zr", "2g", 0, 0, 0.2489], ["Zr", "4i", 0, 0.5, 0.1243], ["Zr", "4i", 0, 0.5, 0.3747], ["Zn", "1c", 0.5, 0.5, 0], ["Al", "1d", 0.5, 0.5, 0.5], ["Al", "2h", 0.5, 0.5, 0.2483]], "relaxed_in": "r²SCAN", "starting_structure": "a calculated one from the Alexandria database"}, "ground_state": {"method": "r²SCAN", "program": "our DFT code", "energy_above_hull_meV_per_atom": 6, "magnetic_order": "none"}, "notes_on_the_results": {"notes": ["Within 1.5 eV of the Fermi level the density of states, per eV and atom and averaged over about 0.1 eV, is highest (1.63) at +0.70 eV. It stays above half of that from +0.38 to +1.08 eV. Within 1.5 eV of the Fermi level it is lowest (0.19) at the upper end of that range."]}, "run_times": {"this_property": ["Our DFT code, r²SCAN single point with density of states (16 atoms, 192 k-points, 900-point k-mesh for the density of states): 34 s on 16 vCPUs (AMD EPYC)."]}}